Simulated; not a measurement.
{"material": "amorphous B₀.₉Mg₀.₁O₁.₄₅ on GaN", "family": "amorphous insulators on GaN and silicon carbide", "design": {"channel": "GaN", "host": "B", "guest": "Mg", "share": 0.1, "nitrogen": 0}, "what": "one cell of amorphous B₀.₉Mg₀.₁O₁.₄₅", "formula": "Mg5B48O77", "method": "Quenched from the melt with the learned potential PET-MAD, which also gave the vibrations, and relaxed with its cell in r²SCAN (our DFT code). The gap with vibrations is from one snapshot, so its difference from the gap at rest is noisy. A gap is at Γ. It passes over one filled level for every 20 anions, and up to as many empty ones that are spread over fewer than ten atoms. The optical permittivity is from r²SCAN in VASP.", "check_against_measurements": {"summary": "Barriers for holes were compared with 18 photoemission values from three groups, mostly of simple oxides on GaN. A change of insulator within one group's values was 0.63 eV off, against 1.03 eV for predicting no change, but among the metal oxides alone it was hardly better than predicting no change. Barriers for electrons failed the same check (1.6 eV off, no better than no change), and oxynitrides, the interface's own dipole and the other properties are unchecked.", "properties": {"barrier for holes": {"bar": "missed, with an error in a change of 0.63 eV, where 0.5 was allowed and predicting no change gives 1.03", "least_change_taken_as_resolved": "0.65 eV"}}, "failed": {"barrier for electrons": "an error in a change of 1.63 eV, against a bar of 0.50 and 1.60 for predicting no change"}}, "known_limit": "Against 12 measured cases on GaN and SiC, ten of this method's conduction edges were within about 0.8 eV, as often high as low. MgO's was about 3 eV too low, and that of an oxide of Al and Ti 1.5 eV too high. So a change in the barrier for electrons between insulators was no better than predicting none.", "caveats": ["By our own rule, a cell is partly crystallised if its cations' strongest Bragg peak is over half a perfect crystal's. Glassy ones have 0.15 to 0.4 of it, and some lie between.", "The hybrid's gaps of these glasses can miss those of real films by about 2 eV either way. Silica's is 9.9 eV against a measured 8.9 (Afanas'ev and Stesmans, 2000), and MgO's barriers on GaN are 2.3 eV for holes and 0.1 for electrons, against a measured 1.2 and 2.8 (Supardan and colleagues, 2019)."], "quench_ps": 14.1, "partly_crystallised": false, "density_g_cm3": 1.811, "optical_permittivity_zz": 2.116, "gap_ev": {"r2scan": 5.601, "hse06": 6.731, "dielectric_dependent_pbe0": 9.76, "dielectric_dependent_pbe0_with_vibrations": 9.42}, "cations": {"B": {"anions_around": 3.021, "median_bond_angstrom": 1.368}, "Mg": {"anions_around": 4.8, "median_bond_angstrom": 2.013}}, "largest_force_left_ev_angstrom": 0.057, "structure_from_learned_potential": {"lattice_angstrom": [[12.166, 0.0, 0.0], [0.0, 12.166, 0.0], [0.0, 0.0, 12.166]], "sites_fractional": [["O", 0.445, 0.5208, 0.404], ["O", 0.6069, 0.8308, 0.7311], ["B", 0.9776, 0.4184, 0.4561], ["O", 0.4651, 0.8683, 0.8639], ["O", 0.299, 0.798, 0.9305], ["B", 0.6076, 0.7133, 0.3936], ["O", 0.4315, 0.2077, 0.4066], ["O", 0.2379, 0.7053, 0.4909], ["O", 0.0974, 0.0515, 0.3469], ["B", 0.9511, 0.8238, 0.4865], ["O", 0.4895, 0.8505, 0.1232], ["B", 0.2344, 0.8905, 0.9338], ["O", 0.9175, 0.725, 0.5388], ["B", 0.8159, 0.4073, 0.5802], ["O", 0.9028, 0.6703, 0.7237], ["B", 0.4153, 0.7793, 0.1701], ["O", 0.3439, 0.8182, 0.2502], ["B", 0.62, 0.3218, 0.5413], ["B", 0.992, 0.0779, 0.3], ["O", 0.125, 0.8753, 0.936], ["B", 0.7023, 0.7693, 0.7339], ["B", 0.039, 0.5671, 0.3201], ["B", 0.0651, 0.0696, 0.8805], ["B", 0.332, 0.2644, 0.4325], ["O", 0.5825, 0.5497, 0.8602], ["O", 0.6942, 0.1518, 0.1292], ["B", 0.351, 0.2756, 0.8799], ["O", 0.0291, 0.0961, 0.5943], ["O", 0.4414, 0.6756, 0.8878], ["B", 0.4029, 0.7788, 0.8946], ["B", 0.2062, 0.6419, 0.4076], ["O", 0.704, 0.3799, 0.5823], ["O", 0.2537, 0.5484, 0.3734], ["O", 0.7084, 0.923, 0.4939], ["O", 0.0195, 0.7416, 0.1815], ["O", 0.4058, 0.6761, 0.1355], ["O", 0.7475, 0.7461, 0.6341], ["O", 0.5308, 0.1659, 0.7797], ["B", 0.2443, 0.7247, 0.6023], ["B", 0.1155, 0.7093, 0.757], ["B", 0.9005, 0.9667, 0.9393], ["Mg", 0.3404, 0.0635, 0.4858], ["O", 0.4282, 0.9946, 0.2402], ["Mg", 0.0884, 0.1882, 0.4776], ["O", 0.0545, 0.6159, 0.0361], ["B", 0.3407, 0.4798, 0.3984], ["B", 0.9254, 0.099, 0.6289], ["O", 0.8737, 0.8653, 0.4108], ["O", 0.0456, 0.8693, 0.5073], ["O", 0.3167, 0.3727, 0.4131], ["O", 0.1247, 0.8645, 0.2874], ["O", 0.8893, 0.1772, 0.7014], ["O", 0.4813, 0.536, 0.0225], ["O", 0.1513, 0.1381, 0.9064], ["B", 0.6174, 0.108, 0.0569], ["B", 0.8232, 0.1533, 0.3744], ["O", 0.7637, 0.2975, 0.7919], ["O", 0.0106, 0.5476, 0.2177], ["O", 0.6067, 0.9945, 0.8341], ["O", 0.812, 0.9803, 0.9989], ["Mg", 0.5675, 0.8604, 0.5659], ["O", 0.0742, 0.9986, 0.7931], ["B", 0.7846, 0.2109, 0.7261], ["O", 0.7543, 0.1051, 0.4494], ["B", 0.581, 0.1014, 0.858], ["B", 0.3495, 0.9255, 0.2809], ["B", 0.8509, 0.6842, 0.8199], ["O", 0.6969, 0.1551, 0.6805], ["B", 0.5364, 0.2412, 0.3739], ["Mg", 0.8721, 0.11, 0.0797], ["O", 0.2541, 0.1975, 0.4722], ["B", 0.7756, 0.0168, 0.517], ["O", 0.2735, 0.972, 0.3523], ["O", 0.9745, 0.0626, 0.9446], ["O", 0.0828, 0.8168, 0.7498], ["O", 0.6137, 0.1489, 0.9536], ["O", 0.0202, 0.5185, 0.4145], ["O", 0.918, 0.3927, 0.8707], ["O", 0.851, 0.0142, 0.5969], ["O", 0.1111, 0.6714, 0.3388], ["B", 0.6897, 0.5342, 0.8873], ["O", 0.7777, 0.2084, 0.2884], ["B", 0.0515, 0.8873, 0.843], ["B", 0.8284, 0.6141, 0.0142], ["B", 0.2549, 0.0993, 0.9202], ["B", 0.9893, 0.6331, 0.1366], ["O", 0.8931, 0.2638, 0.0309], ["O", 0.5504, 0.2642, 0.6119], ["O", 0.5986, 0.3143, 0.4303], ["O", 0.8714, 0.4172, 0.676], ["O", 0.8716, 0.6286, 0.1111], ["B", 0.4556, 0.5754, 0.1223], ["B", 0.0256, 0.637, 0.9346], ["O", 0.5838, 0.6319, 0.3166], ["B", 0.1585, 0.9589, 0.3325], ["O", 0.7579, 0.4937, 0.8119], ["O", 0.4738, 0.5126, 0.2131], ["B", 0.7638, 0.8452, 0.4238], ["O", 0.5406, 0.7429, 0.4722], ["O", 0.4347, 0.9481, 0.5656], ["O", 0.9587, 0.0595, 0.2015], ["B", 0.5922, 0.1989, 0.6921], ["B", 0.4906, 0.9596, 0.1515], ["O", 0.7106, 0.7633, 0.374], ["B", 0.0839, 0.7642, 0.265], ["O", 0.089, 0.6447, 0.8451], ["O", 0.7283, 0.575, 0.9882], ["B", 0.6806, 0.1873, 0.2364], ["O", 0.3617, 0.3681, 0.8481], ["O", 0.9384, 0.8796, 0.8767], ["B", 0.4993, 0.5875, 0.9243], ["O", 0.3411, 0.174, 0.9196], ["B", 0.9057, 0.3257, 0.9507], ["O", 0.285, 0.9928, 0.9373], ["Mg", 0.0979, 0.9517, 0.6322], ["O", 0.2498, 0.9781, 0.5921], ["B", 0.5016, 0.5575, 0.3138], ["O", 0.7511, 0.7366, 0.8292], ["O", 0.3195, 0.8005, 0.6387], ["B", 0.5589, 0.8972, 0.8152], ["B", 0.335, 0.9073, 0.6005], ["O", 0.5452, 0.0307, 0.0887], ["O", 0.8657, 0.4226, 0.4818], ["O", 0.5771, 0.1952, 0.279], ["B", 0.8575, 0.7117, 0.6285], ["O", 0.0408, 0.3331, 0.4671], ["O", 0.1794, 0.6676, 0.6738], ["O", 0.9015, 0.646, 0.9178], ["O", 0.9346, 0.138, 0.3818], ["B", 0.8249, 0.4004, 0.7829]]}, "structure_after_r2scan": {"lattice_angstrom": [[11.553, -0.241, -0.191], [-0.241, 12.301, 0.077], [-0.191, 0.077, 12.087]], "sites_fractional": [["O", 0.4803, 0.5147, 0.4032], ["O", 0.5689, 0.8286, 0.7526], ["B", 0.9723, 0.4239, 0.4505], ["O", 0.4234, 0.8704, 0.883], ["O", 0.2772, 0.7743, 0.9754], ["B", 0.6299, 0.7188, 0.3687], ["O", 0.432, 0.2117, 0.3814], ["O", 0.2543, 0.7191, 0.479], ["O", 0.1132, 0.0424, 0.3157], ["B", 0.9578, 0.8559, 0.4789], ["O", 0.4978, 0.81, 0.1214], ["B", 0.2083, 0.8622, 0.9862], ["O", 0.8875, 0.7769, 0.5365], ["B", 0.8132, 0.4261, 0.5749], ["O", 0.885, 0.6997, 0.7165], ["B", 0.4146, 0.7476, 0.1749], ["O", 0.3442, 0.7972, 0.2483], ["B", 0.6163, 0.3265, 0.5253], ["B", 0.0051, 0.0753, 0.2721], ["O", 0.0997, 0.8595, 0.9436], ["B", 0.6753, 0.7876, 0.7502], ["B", 0.063, 0.5528, 0.3033], ["B", 0.0951, 0.0666, 0.895], ["B", 0.3354, 0.2687, 0.4222], ["O", 0.5569, 0.5474, 0.8527], ["O", 0.6924, 0.1399, 0.1096], ["B", 0.2902, 0.2164, 0.1602], ["O", 0.0336, 0.1054, 0.6002], ["O", 0.4311, 0.6788, 0.9027], ["B", 0.3788, 0.7719, 0.9221], ["B", 0.2295, 0.6451, 0.4018], ["O", 0.6972, 0.391, 0.5758], ["O", 0.2811, 0.5521, 0.3851], ["O", 0.715, 0.9377, 0.4599], ["O", 0.036, 0.722, 0.1599], ["O", 0.3966, 0.6415, 0.1577], ["O", 0.7224, 0.7924, 0.6461], ["O", 0.5088, 0.1872, 0.7688], ["B", 0.2531, 0.7424, 0.5896], ["B", 0.118, 0.7205, 0.7425], ["B", 0.8944, 0.9911, 0.8999], ["Mg", 0.3515, 0.0706, 0.4592], ["O", 0.4616, 0.9604, 0.2357], ["Mg", 0.0846, 0.1963, 0.4739], ["O", 0.0663, 0.6001, 0.0139], ["B", 0.3671, 0.48, 0.4077], ["B", 0.924, 0.1086, 0.6314], ["O", 0.8946, 0.8965, 0.3871], ["O", 0.063, 0.8853, 0.509], ["O", 0.3339, 0.3773, 0.4354], ["O", 0.1219, 0.8532, 0.2782], ["O", 0.8883, 0.1833, 0.7042], ["O", 0.4665, 0.5229, 0.0215], ["O", 0.1833, 0.1137, 0.9602], ["B", 0.6084, 0.0852, 0.0427], ["B", 0.8401, 0.1621, 0.3502], ["O", 0.7638, 0.305, 0.7893], ["O", 0.0385, 0.5294, 0.1992], ["O", 0.5473, 0.0054, 0.8082], ["O", 0.7955, 0.0107, 0.9446], ["Mg", 0.5832, 0.8585, 0.5461], ["O", 0.1165, 0.0023, 0.8073], ["B", 0.7799, 0.2185, 0.7247], ["O", 0.7697, 0.1229, 0.4315], ["B", 0.5402, 0.109, 0.845], ["B", 0.3668, 0.9035, 0.2745], ["B", 0.8387, 0.699, 0.8171], ["O", 0.684, 0.1657, 0.6766], ["B", 0.5425, 0.2452, 0.3503], ["Mg", 0.8715, 0.1185, 0.0524], ["O", 0.2521, 0.1983, 0.4548], ["B", 0.78, 0.0315, 0.4967], ["O", 0.2903, 0.96, 0.3362], ["O", 0.9848, 0.0739, 0.9282], ["O", 0.0913, 0.8278, 0.744], ["O", 0.568, 0.1385, 0.9512], ["O", 0.0389, 0.5077, 0.3991], ["O", 0.9113, 0.4224, 0.8729], ["O", 0.8428, 0.0273, 0.5911], ["O", 0.133, 0.661, 0.3227], ["B", 0.6714, 0.5303, 0.8724], ["O", 0.7914, 0.2134, 0.261], ["B", 0.0554, 0.8934, 0.8359], ["B", 0.8283, 0.5991, 0.0016], ["B", 0.2432, 0.0592, 0.0391], ["B", 0.0068, 0.612, 0.118], ["O", 0.8991, 0.2733, 0.0175], ["O", 0.5373, 0.2687, 0.5906], ["O", 0.612, 0.3131, 0.4122], ["O", 0.8732, 0.4315, 0.6728], ["O", 0.8811, 0.5986, 0.0984], ["B", 0.4563, 0.5518, 0.1281], ["B", 0.0281, 0.6333, 0.9164], ["O", 0.6156, 0.6275, 0.3023], ["B", 0.1684, 0.9484, 0.3125], ["O", 0.7358, 0.4965, 0.791], ["O", 0.503, 0.4913, 0.2116], ["B", 0.7782, 0.8681, 0.3927], ["O", 0.5593, 0.7446, 0.446], ["O", 0.4553, 0.9546, 0.5371], ["O", 0.9613, 0.0605, 0.1736], ["B", 0.5758, 0.21, 0.6804], ["B", 0.512, 0.9192, 0.1435], ["O", 0.7281, 0.7837, 0.339], ["B", 0.0972, 0.75, 0.2492], ["O", 0.088, 0.6481, 0.8242], ["O", 0.7209, 0.5606, 0.9752], ["B", 0.6857, 0.1882, 0.2117], ["O", 0.2807, 0.3036, 0.205], ["O", 0.9312, 0.9057, 0.8379], ["B", 0.4823, 0.584, 0.9278], ["O", 0.3039, 0.1197, 0.1205], ["B", 0.905, 0.3449, 0.9447], ["O", 0.2555, 0.9497, 0.0477], ["Mg", 0.1178, 0.97, 0.6365], ["O", 0.2722, 0.9999, 0.5859], ["B", 0.5346, 0.5458, 0.3087], ["O", 0.7339, 0.7417, 0.8372], ["O", 0.3298, 0.8205, 0.6303], ["B", 0.5136, 0.9005, 0.82], ["B", 0.3534, 0.9245, 0.5861], ["O", 0.5691, 0.984, 0.0717], ["O", 0.8629, 0.4551, 0.4781], ["O", 0.5795, 0.2022, 0.2536], ["B", 0.8355, 0.7571, 0.6304], ["O", 0.0115, 0.3277, 0.4707], ["O", 0.1805, 0.6841, 0.6571], ["O", 0.8983, 0.6508, 0.908], ["O", 0.9559, 0.139, 0.3555], ["B", 0.8181, 0.4135, 0.7756]]}, "run_times": ["r²SCAN and HSE06 on the channel's crystal in our DFT code (4 atoms): 11 s on 16 vCPUs (Intel Xeon).", "melt, quench and vibrations of the glass with PET-MAD, 6 runs (130 atoms): 1,581 to 2,892 s each on 4 vCPUs (AMD EPYC, Intel Xeon).", "r²SCAN relaxation of the glass in our DFT code, 6 runs (130 atoms): 589 to 1,254 s each on 16 vCPUs (Intel Xeon).", "levels of the glass in our DFT code, once with HSE06 and twice with dielectric-dependent PBE0, 6 runs (130 atoms): 321 to 657 s each on 16 vCPUs (Intel Xeon).", "melt and quench of the insulator on the channel with PET-MAD, 10 runs (319 atoms): 983 to 3,381 s each on 16 vCPUs (AMD EPYC, Intel Xeon).", "r²SCAN relaxation of the stack in our DFT code, 10 runs (409 atoms): 457 to 1,528 s each on 16 vCPUs (Intel Xeon)."]}